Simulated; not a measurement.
{"formula": "CaFe2SnO6", "space_group": "R3", "property": "Bader charges", "method": {"name": "r²SCAN+U (U = 2.5 eV on Fe), with Bader's analysis of the density", "program": "our DFT code", "known_error": "In our tests on over 100 crystals, our DFT code's and VASP's mean charges of an element differed by 0.01 e in the median, and by about 0.3 e at most, in perchlorates, where our DFT code's match a calculation with all the electrons."}, "notes": ["A Bader charge is not an oxidation state: in a salt it's usually smaller, and in an alloy it also counts how the atoms share the space.", "Our own script averages the atoms' charges, and gives any maximum of the density on a bond between two like atoms of a non-metal or metalloid to those atoms.", "The values leave out spin–orbit coupling.", "The remaining notes are on the crystal's structure and ground state.", "In our tests on oxides, the gap in r²SCAN with a U missed measured ones by 0.5 eV on average, and was about as often too wide as too narrow.", "r²SCAN+U can choose the wrong magnetic order, or give one to a crystal that really has none."], "structure": {"cell": {"a": 5.319, "c": 14.091}, "sites": [["Ca", "3a", 0, 0, 0], ["Fe", "3a", 0, 0, 0.2222], ["Fe", "3a", 0, 0, 0.7252], ["Sn", "3a", 0, 0, 0.5162], ["O", "9b", 0.0268, 0.3425, 0.7918], ["O", "9b", 0.0843, 0.7288, 0.2868]], "relaxed_in": "r²SCAN+U (U = 2.5 eV on Fe)", "starting_structure": "a calculated one from the Alexandria database"}, "values": {"mean_charges_e": {"Ca": 1.6, "Fe": 1.9, "Sn": 2.52, "O": -1.32}, "mean_basin_volumes_Å3": {"Ca": 11.4, "Fe": 7.9, "Sn": 10.5, "O": 12.9}}, "ground_state": {"method": "r²SCAN+U", "program": "our DFT code", "energy_above_hull_meV_per_atom": 44, "magnetic_order": "ferrimagnetic"}, "notes_on_the_results": {"notes": ["The remaining notes are on the crystal's structure and ground state.", "The crystal's relaxation began in space group P1 with 10 atoms in the primitive cell, and ended within 0.03 Å of the higher symmetry of space group R3.", "Its opposed Fe moments are equal, as in an antiferromagnet, and it counts as ferrimagnetic only because no symmetry relates their sites."]}, "run_times": {"this_property": ["Our DFT code, r²SCAN+U single point with Bader charges (10 atoms, 7×7×7 k-mesh, spin-polarised): 54 s on 4 vCPUs (AMD EPYC)."]}}